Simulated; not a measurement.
{"property": "capture of carriers at a defect's level", "host": "silicon", "formula": "Si", "space_group": "Fd-3m", "defect": "Ge on a site of Si next to N on a site of Si", "symbol": "Ge_Si–N_Si", "level": "(+1/0)", "series": ["Capture at the levels of Ge_Si–N_Si in silicon", "Capture at the (+1/0) level of Ge_Si in silicon, alone and with a neighbouring defect", "Capture at the (+1/0) level of N_Si in silicon, alone and with a neighbouring defect"], "method": "Every value is calculated by DFT, and not measured, in our plane-wave PAW DFT code. Each is under its method's name: the screened hybrid HSE06; DD-r²SCAN, which is r²SCAN with a share of 1/ε∞ = 0.089 of unscreened exact exchange; the middle-range hybrid HISS; or plain r²SCAN, whose gap is too narrow. The cell has 216 sites, on r²SCAN's lattice, with a shifted 2×2×2 k-mesh and smooth cutoffs centred on 480 eV (HSE06 and HISS) and 510 eV (DD-r²SCAN and r²SCAN). Each charge's start came from a search of many sites, shapes and spins in r²SCAN and HSE06, on an earlier build. HSE06 relaxed those starts. To find two states that a downhill path joins, one charge's structure is then given the other charge and relaxed. Each method relaxed both states at those spins, and followed each along the line through the minima, with closed shells kept unpolarised. Lower electronic states were searched for at both minima's structures, and not at the other points. The points take a looser SCF tolerance than the default, which moved a test's energy by under 0.2 meV. Where the carrier leaves its orbital on the defect, the difference of the two curves is extended as a straight line. Levels have Kumagai and Oba's correction (Phys. Rev. B 89, 195205), and count from that method's own band edges. Cross-sections follow Alkauskas, Yan and Van de Walle (Phys. Rev. B 90, 075202), on each method's anharmonic curves. All take HSE06's electron–phonon coupling with the bands within 26 meV of the edge, uncorrected for the cell's charge, and a point charge's Sommerfeld factor at HSE06's harmonic mean mass. That analysis is by our own code. There is no spin–orbit coupling, dispersion term, vibrational entropy or narrowing of the gap by vibrations.", "lab_check": {"result": "This kind missed most of the marks that were set before it was compared with measurements. Only its levels passed. The figures are HSE06's, mostly for Si, Ge and GaN, and no gate oxide or silicon nitride was checked.", "levels": "Passed in HSE06 and DD-r²SCAN, and missed in the other two. 55 of 57 were found, and missed by 0.13 eV on average (10% of the gap), and by up to 0.67. DD-r²SCAN's missed by 0.13, HISS's by 0.18 and r²SCAN's by 0.28. Differences within a host missed by 0.14 eV, which is 90% of their mean size, though those over 0.2 eV had the right sign in 93% of pairs. The only three in oxides (Ga₂O₃ and ZnO) were all about 0.4 eV too shallow (34 to 71% of their depth). HSE06's gaps of GaN and AlN are 8% too narrow, and the other hybrids' 5 to 16% too wide. Oxides' gaps may be further off.", "relaxation_energies": "Missed. 20 were too large by 0.17 eV on average (53% of the measured mean), as an offset and not a factor, and the other hybrids' were larger still. In GaN about 0.07 eV of that comes from how the measured ones are defined. Changes within a host were good to 28%, and those over 0.1 eV had the right sign in 96% of pairs. Ten phonon energies were 37% too low, largely as they leave out the ions beyond the cell.", "light": "Missed. All 16 energies were too low, by 0.45 eV on average (17%; DD-r²SCAN's missed by 12% and HISS's by 11%) and by up to 1.3 in ZnO, though changes over 0.2 eV within a host all had the right sign. Ten widths in GaN were within 11% on average, but their order was unreliable.", "cross_sections": "Missed badly. 30 of 44 got a value. The 16 that release under three times their relaxation energy were off by a median factor of 10, and by up to 10⁵. The other 14 were off by a median factor of about 6,000, and by up to 10¹⁰ or more, nearly all too low, as were all 7 at attractive centres.", "barriers": "Missed. The cross-sections' own had a value for only 11, which missed by 0.02 eV on average, or as much as their size. Of the 16 classical barriers on the curves, 8 were under 0.1 eV, and the rest were 0.12 to 2.3 eV. So a high barrier or a small cross-section here doesn't show that the real capture is slow."}, "known_error": "A random sample, of 69 levels of 25 defects, was repeated in HSE06 in a cell about twice as large, at one k-point. In gaps over 2 eV the levels moved by 0.3% of the gap on average, the relaxation energies by 1.5% of their mean and the barriers by 5% of theirs. In narrower gaps those were 1.3%, 7% and 27%, the last mostly in a few cases. Cross-sections typically moved under twofold, but at worst by over 10⁵ (in Ge). By the later, fuller set of those repeats, about one in nine distances between the minima, and one in seven Huang–Rhys factors, moved by 10% or more. Searching 26 crossings in all coordinates changed their barriers by about 20% of their mean, and lowered 5 by over 0.1 eV. In a small cell, VASP's HSE06 repeated 172 sums of the two relaxation energies to 0.3% of their mean in the wider gaps, and to 0.5% in the narrower. In one more it ended in another electronic state, and was 55% higher. A barrier that rests on an extended curve is rough. Searching 61 defects again, with three times the random moves, found a lower state at 7 of their 183 stable charges (4%).", "definitions": "Q is the mass-weighted distance along the straight line from the higher charge's minimum (x = 0) to the lower's (x = 1). A charge's relaxation energy is its energy at the other's structure above its own minimum. Its phonon energy is from the cell's curvature along Q about that minimum, and its Huang–Rhys factor counts the phonons in its relaxation. A barrier on the curves is the least classical energy at which the two states meet, with the carrier at its band's edge. Tunnelling or a crossing off the line can make a real activation energy far lower, and a repulsive centre's field adds to it. Marcus's is (released − λ)²/4λ, for the mean relaxation energy λ, where the two are within twofold. A capture is inverted if it releases more than the final charge's relaxation energy. Light's energies are vertical ones, between the level and that band's edge. They're given where they lie in the gap and both charges keep the carrier on the defect, and don't show that it glows. A width is at half height, for a Gaussian. It takes one vibration along the line for all those in the cell, and so is narrower than they would give wherever soft and stiff ones both take part. A cross-section is for direct capture by many phonons alone, into one final structure, and is the coefficient over √(3kT/m), with the density-of-states mass. It leaves out capture through excited or hydrogen-like states, other vibrations, Auger capture and light, so a real one can be far larger. The carrier is taken to be in its band, though many oxides trap holes by themselves. A host's atom between the sites, with an empty site beside it, has sometimes just swung aside by about 1 Å, with its bonds whole. A small v is a vacancy.", "notes_with_values_in_HSE06_unless_they_name_another_method": ["Some of these results are doubtful; see the notes after them."], "band_gap_eV": {"HSE06": 1.14, "DD-r²SCAN": 1.15, "HISS": 1.42, "r²SCAN": 0.77}, "level_above_valence_band_eV": {"HSE06": 0.33, "DD-r²SCAN": 0.21, "HISS": 0.4, "r²SCAN": 0.04}, "distance_between_the_minima_u½Å": {"HSE06": 4.1, "DD-r²SCAN": 3.92, "HISS": 4.3, "r²SCAN": 3.67}, "longest_move_of_an_atom_Å": {"HSE06": 0.47, "DD-r²SCAN": 0.46, "HISS": 0.48, "r²SCAN": 0.44}, "states": [{"charge": 1, "net_spin_μB": 0, "structure_in_HSE06": "One Ge lies on a 4-fold site of Si, with 1 N at 2.29 Å and 3 Si at 2.44 Å. One N lies on a 4-fold site of Si, with 3 Si at 1.96 Å and 1 Ge at 2.29 Å. Those two atoms are 2.29 Å apart.", "relaxation_energy_eV": {"HSE06": 0.26, "DD-r²SCAN": 0.22, "HISS": 0.23, "r²SCAN": 0.18}, "phonon_energy_meV": {"HSE06": 18, "DD-r²SCAN": 15, "HISS": 15, "r²SCAN": 14}, "Huang_Rhys_factor": {"HSE06": 15.0, "DD-r²SCAN": 15.0, "HISS": 15.0, "r²SCAN": 13.0}}, {"charge": 0, "net_spin_μB": 1, "structure_in_HSE06": "One Ge lies on a 4-fold site of Si, with 3 Si at 2.37 Å. One N lies 0.59 Å from a 4-fold site of Si, with 3 Si at 1.84 Å. Those two atoms are 3.09 Å apart.", "relaxation_energy_eV": {"HSE06": 0.42, "DD-r²SCAN": 0.45, "HISS": 0.63, "r²SCAN": 0.37}, "phonon_energy_meV": {"HSE06": 18, "DD-r²SCAN": 19, "HISS": 20, "r²SCAN": 19}, "Huang_Rhys_factor": {"HSE06": 23.0, "DD-r²SCAN": 24.0, "HISS": 32.0, "r²SCAN": 20.0}}], "electron_capture": {"reaction": "Ge_Si–N_Si(+1) + e⁻ → Ge_Si–N_Si(0)", "centre": "attractive", "energy_released_eV": {"HSE06": 0.81, "DD-r²SCAN": 0.94, "HISS": 1.03, "r²SCAN": 0.73}, "barrier_rests_on_an_extended_curve_in": "HSE06, DD-r²SCAN, HISS and r²SCAN", "barrier_on_the_curves_eV": {"HSE06": "0.2 to over 2.5, by where the extension begins", "DD-r²SCAN": "0.4 to over 2.5, by where the extension begins", "HISS": "0.1 to 0.7, by where the extension begins", "r²SCAN": "0.2 to 1.3, by where the extension begins"}, "Marcus's_barrier_eV": {"HSE06": 0.16}, "emitted_light_eV": {"HSE06": 0.39, "DD-r²SCAN": 0.49, "HISS": 0.4, "r²SCAN": 0.36}, "absorbed_light_that_frees_the_carrier_eV": {"HSE06": 1.07, "HISS": 1.26}, "no_cross_section": "The curves give none."}, "hole_capture": {"reaction": "Ge_Si–N_Si(0) + h⁺ → Ge_Si–N_Si(+1)", "centre": "neutral", "energy_released_eV": {"HSE06": 0.33, "DD-r²SCAN": 0.21, "HISS": 0.4, "r²SCAN": 0.04}, "barrier_on_the_curves_eV": {"HSE06": 0.03, "DD-r²SCAN": 0.0, "HISS": "not found, as the level stops moving", "r²SCAN": 0.05}, "Marcus's_barrier_eV": {"HSE06": 0.0}, "emitted_light_eV": {"HSE06": 0.07, "HISS": 0.16}, "its_width_at_0_K_eV": {"HISS": 0.07}, "absorbed_light_that_frees_the_carrier_eV": {"HSE06": 0.75, "DD-r²SCAN": 0.66, "HISS": 1.03, "r²SCAN": 0.41}, "direct_multiphonon_cross_section_at_300_K_cm²": {"HSE06": 5.5e-15, "r²SCAN": 1.9e-15}, "in_HSE06": {"coupling_eV_per_u½Å": 0.03, "coupling_taken_at": "Ge_Si–N_Si(0)", "Sommerfeld_factor_at_300_K": 1.0, "coefficient_at_300_K_cm³_per_s": 8.6e-08, "cross_section_cm²": {"150 K": 4.6e-15, "450 K": 6e-15}, "its_activation_energy_near_300_K_eV": 0.01}}, "agreement_between_methods": {"the_level_lies": {"in the gap's lower half": "HSE06, DD-r²SCAN, HISS and r²SCAN"}, "the_electron's_capture_is": {"inverted": "HSE06, DD-r²SCAN, HISS and r²SCAN"}, "the_hole's_capture_is": {"inverted": "HSE06 and HISS", "not inverted": "DD-r²SCAN and r²SCAN"}, "range_of_λ_among_the_hybrids_as_percent_of_its_mean": 26}, "atoms_in_HSE06": {"orbital_that_takes_the_carrier": "By Löwdin's projections at x = 0.5 and one k-point, which can make like atoms differ, it has 43% on Ge1 (mostly p) and 11% on N1 (mostly p), and 8% on the half of the atoms that is furthest from the defect.", "bonds_and_near_distances_that_change_most_Å_from_+1_to_0": ["Ge1–N1 2.290 → 3.090", "Si2–N1 1.964 → 1.840", "Si3–N1 1.964 → 1.840", "Si1–N1 1.964 → 1.840", "Si5–Ge1 2.438 → 2.372", "Si4–Ge1 2.438 → 2.372"], "columns": "atom | place at x = 0, in Å from the defect's middle | move to x = 1, in Å | moments at x = 0 and 1, in μB", "nearest_atoms": ["Ge1 | -0.66 0.66 0.66 | -0.19 0.19 0.19 | 0.00 0.45", "N1 | 0.66 -0.66 -0.66 | 0.27 -0.27 -0.27 | 0.00 0.07", "Si1 | -0.53 -1.76 -1.76 | 0.11 -0.05 -0.05 | 0.00 0.02", "Si2 | 1.76 0.53 -1.76 | 0.05 -0.11 -0.05 | 0.00 0.02", "Si3 | 1.76 -1.76 0.53 | 0.05 -0.05 -0.11 | 0.00 0.02", "Si4 | 0.65 2.11 2.11 | -0.06 0.07 0.07 | 0.00 0.05", "Si5 | -2.11 -0.65 2.11 | -0.07 0.06 0.07 | 0.00 0.05", "Si6 | -2.11 2.11 -0.65 | -0.07 0.07 0.06 | 0.00 0.05"]}, "curves_in_HSE06": {"columns": "x | Q in u½Å | the cell's energy in eV above its own minimum, of Ge_Si–N_Si(+1) | of Ge_Si–N_Si(0). Brackets mark a point that the curve leaves out, as one charge's electrons are changing their state there or before it, and a dash one that wasn't obtained.", "points": ["-0.89 | -3.65 | 2.675 | (3.094)", "-0.78 | -3.21 | 1.677 | (2.112)", "-0.57 | -2.35 | 0.602 | (1.064)", "0.00 | 0.00 | 0.000 | (0.418)", "0.25 | 1.02 | 0.032 | 0.295", "0.50 | 2.05 | 0.095 | 0.150", "0.75 | 3.07 | 0.172 | 0.040", "1.00 | 4.10 | 0.265 | 0.000", "1.47 | 6.03 | 0.526 | 0.157", "1.92 | 7.86 | 0.959 | 0.600", "2.40 | 9.85 | 1.696 | 1.388", "2.94 | 12.04 | 2.834 | 2.588"]}, "host_crystal": {"primitive_cell_Å": ["0.0000 2.7221 -2.7221", "-2.7221 -2.7221 0.0000", "0.0000 2.7221 2.7221"], "supercell_matrix": [[-3, -6, -3], [-3, 0, 3], [-3, 0, -3]], "nearest_image_Å": 16.3, "means_over_directions_in_HSE06": {"optical_permittivity": 11.22, "static_permittivity": 11.2}, "masses_of_one_band_and_valley_in_HSE06": {"electron": {"density_of_states": 0.32, "harmonic_mean": 0.26}, "hole": {"density_of_states": 0.57, "harmonic_mean": 0.22}}}, "notes_on_the_results": {"notes_with_values_in_HSE06_unless_they_name_another_method": ["In HSE06, DD-r²SCAN, HISS and r²SCAN the range of the electron's barrier includes an extension from a point at which two orbitals seem to mix, which tends to be too high.", "In HSE06, DD-r²SCAN, HISS and r²SCAN the curves leave out one or more points at or between the minima, from where the energy or slope breaks from their trend, so barriers beyond that are less sure.", "In HISS the level stops moving along the line before it reaches the valence band. An excited state, which an extended curve may follow, or other motions could still take it there, so this doesn't show that holes are captured slowly."]}, "run_times": ["HSE06 relaxation and search for lower electronic states in our DFT code, 3 runs (216 atoms): 41 to 71 s each on one H100.", "HSE06 in our DFT code: both charges' relaxations, the points of both curves, and the searches for lower electronic states (216 atoms): 565 s on one H100.", "HSE06 relaxation of the perfect supercell, and band edges in the primitive cell, in our DFT code (216 atoms): 28 s on one H200.", "HSE06 electron–phonon couplings with the band edges in our DFT code (216 atoms): 552 s on one H100.", "DD-r²SCAN in our DFT code: both charges' relaxations, the points of both curves, and the searches for lower electronic states (216 atoms): 703 s on one H100.", "DD-r²SCAN relaxation of the perfect supercell, and band edges in the primitive cell, in our DFT code (216 atoms): 21 s on one H200.", "HISS in our DFT code: both charges' relaxations, the points of both curves, and the searches for lower electronic states (216 atoms): 630 s on one H100.", "HISS relaxation of the perfect supercell, and band edges in the primitive cell, in our DFT code (216 atoms): 29 s on one H200.", "r²SCAN in our DFT code: both charges' relaxations, the points of both curves, and the searches for lower electronic states (216 atoms): 3,945 s on 32 vCPUs (AMD EPYC 9755).", "r²SCAN relaxation of the perfect supercell, and band edges in the primitive cell, in our DFT code (216 atoms): 48 s on 32 vCPUs (AMD EPYC)."]}